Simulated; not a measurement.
{"material": "amorphous SiO₂/largely crystalline HfO₂ with an oxide layer of 50% La and 50% Lu", "family": "dipole layers between amorphous silica and largely crystalline hafnia", "design": {"dopant": "La", "codopant": "Lu", "share": 50}, "added_cations_1e14_per_cm2": {"La": 3.63, "Lu": 3.63}, "method": "Learned potentials made this structure. NEP89 quenched the two films, and PET-MAD relaxed them, and then, with every mass set to 25 u, melted the middle of the stack at 5000 K, held it at 3200 K for 4.5 ps, cooled it to 1400 K in 9 ps and then to 100 K, and relaxed it. r²SCAN at 500 eV (PAW, Γ point, dipole correction) then relaxed it for up to 12 steps, towards 0.12 eV/Å. Atoms tagged 0 stayed where the potentials put them, and those tagged 2 moved as one body. The undoped stacks' and crystalline oxides' values were calculated beforehand in the DFT code, with the same PAW files. A threshold shift is the vacuum step of a blank, which is the same stack with a layer of HfO₂, less this stack's.", "check_against_measurements": "This method missed its check: for six elements, differences between mean shifts were 0.32 V off, where 0.25 was allowed and predicting no change gives 0.44. That supports a large change's direction, and not its size. The other quantities are unchecked. No measured shift was compared for Lu.", "limits": "There is no silicon channel, gate metal or fixed charge, and the layer was put at the interface by hand. The potentials have no explicit long-range electrostatics. PET-MAD's energies favour large dipoles more than r²SCAN's do, so it probably exaggerates differences between layers. The slab's free faces can set its gap. The melt's height is fixed by an assumed volume for each oxide, which the added thickness mostly repeats.", "note": "This is one small glass. Its step scatters from glass to glass by 0.6 to 1.2 V, depending on the layer, so only the mean of many is a prediction. A state's shares are as the DFT code divides it among the atoms, and another division would give other shares.", "zero_of_the_shifts": "The blank only adds HfO₂ to HfO₂, which should shift nothing, yet its vacuum step lies 0.26 ± 0.05 V from that of the stack with no layer, for an unknown cause. So the zero of these shifts is unsure by about that much, and those from the blank were mostly more negative than the measured ones.", "threshold_shift_of_all_cells_V": {"mean": -0.413, "standard_error": 0.068, "cells": 128, "mean_from_the_stack_with_no_layer": -0.148}, "r2SCAN": {"vacuum_step_hafnia_less_silica_eV": -0.854, "slab_gap_eV": 4.258, "highest_filled_state_shares": {"O": 0.95, "Si": 0.0, "Hf": 0.05, "La": 0.0, "Lu": 0.0}, "lowest_empty_state_shares": {"O": 0.61, "Si": 0.31, "Hf": 0.04, "La": 0.03, "Lu": 0.02}, "threshold_shift_V": -0.534, "largest_force_left_eV_per_angstrom": 0.105, "dopants": {"La": {"effective_coordination_number": 4.97, "oxygen_bond_angstrom": 2.401, "share_of_its_oxygens_on_Si": 0.59, "share_of_its_oxygens_on_Hf": 0.53}, "Lu": {"effective_coordination_number": 5.05, "oxygen_bond_angstrom": 2.193, "share_of_its_oxygens_on_Si": 0.62, "share_of_its_oxygens_on_Hf": 0.5}}, "Si_O_Si_bridges": 38, "oxygens_on_one_Si": 19, "O_O_bonds": 0}, "structure_from_the_learned_potentials": {"cell_angstrom": [10.5, 10.5, 29.0], "elements": "O O O Si O O Si Si O O O O O O Si O O Si Si O O O Si O O Si Si Si Si O O O Si Si O O O O O O O O O Si O Si O O O O O O Si Si Si O Si O Si O Si O O Si O Si Si O O O O O O O Hf O O O Hf O O O Hf O O O O Hf Hf Hf O Hf Hf Hf O Hf Hf O Hf O Hf Hf O O O Hf Hf O O O O O Hf O O O Hf O O O Hf Hf O Hf O Hf Hf O O O O O O O O O Hf O O O O O O O La Lu O O O Lu O O O O O Lu O La Lu O O La La O", "tags": "00101011101100111000011000001111010101111000110011001100011111110000110021212221121112122211212111211121221221111212221222212111111222112222121211111111111111111111", "positions_angstrom": [[1.993, 1.491, 8.714], [4.124, 2.274, 7.317], [2.673, 4.08, 14.838], [9.264, 4.665, 5.793], [10.154, 1.299, 10.969], [5.684, 2.677, 5.286], [6.275, 9.403, 8.601], [4.024, 3.068, 11.107], [7.783, 1.519, 9.772], [8.797, 4.752, 7.348], [6.724, 6.277, 10.922], [7.407, 3.572, 11.475], [2.145, 7.383, 7.777], [10.11, 0.345, 8.47], [6.059, 6.336, 9.425], [7.944, 9.054, 12.431], [3.352, 3.466, 9.666], [0.971, 0.713, 7.707], [4.201, 2.12, 5.711], [4.209, 0.537, 5.349], [8.827, 8.846, 5.802], [8.061, 3.102, 15.182], [9.405, 1.423, 9.601], [0.707, 1.694, 6.424], [6.186, 9.282, 5.782], [2.077, 8.446, 6.545], [9.853, 7.606, 6.112], [4.667, 9.713, 6.17], [6.896, 2.102, 11.047], [5.334, 9.483, 12.726], [9.152, 10.476, 14.47], [4.482, 6.281, 9.56], [0.854, 7.152, 8.742], [6.597, 2.424, 15.424], [7.365, 2.613, 7.416], [3.082, 2.144, 12.083], [4.688, 10.034, 7.759], [5.349, 2.252, 10.637], [0.919, 4.047, 11.093], [1.215, 7.741, 10.172], [0.16, 3.674, 13.912], [10.065, 7.369, 7.739], [2.804, 2.816, 5.138], [7.881, 3.848, 8.334], [7.008, 0.941, 12.147], [0.804, 7.736, 14.819], [1.689, 9.894, 7.149], [1.978, 3.761, 7.415], [7.498, 5.511, 13.225], [6.425, 7.738, 8.582], [3.549, 8.567, 5.869], [7.71, 10.076, 7.806], [1.13, 4.577, 14.874], [7.694, 5.192, 11.665], [2.926, 2.761, 8.284], [8.186, 3.61, 5.12], [1.425, 3.113, 6.03], [6.332, 9.723, 10.218], [8.782, 9.026, 13.837], [9.137, 5.372, 10.92], [6.625, 9.867, 11.863], [9.343, 3.3, 9.268], [4.925, 8.15, 15.859], [10.308, 4.602, 10.107], [9.304, 6.249, 5.376], [7.235, 2.443, 5.794], [7.643, 9.903, 6.195], [7.726, 0.898, 5.504], [6.749, 4.867, 8.861], [4.26, 4.434, 11.926], [0.268, 4.088, 5.459], [0.856, 7.983, 5.561], [8.238, 4.766, 23.828], [9.332, 8.033, 20.027], [1.694, 3.014, 23.452], [3.848, 6.646, 17.983], [8.236, 1.267, 23.823], [0.222, 10.015, 22.066], [9.608, 8.264, 22.353], [3.911, 2.741, 18.127], [6.293, 9.973, 17.694], [0.22, 3.016, 22.064], [5.009, 8.313, 17.895], [9.167, 3.039, 18.094], [9.42, 4.814, 20.17], [2.945, 10.022, 21.868], [1.581, 8.194, 20.024], [1.694, 10.015, 23.454], [1.694, 6.513, 23.448], [6.945, 6.514, 23.456], [1.573, 1.174, 19.957], [4.138, 8.845, 14.206], [4.36, 8.266, 22.35], [2.576, 9.958, 19.788], [2.988, 8.266, 23.82], [7.694, 10.069, 16.222], [7.997, 6.463, 19.701], [4.145, 8.313, 20.054], [6.941, 3.014, 23.452], [2.082, 8.7, 14.586], [2.837, 2.818, 19.793], [8.044, 2.953, 19.808], [0.546, 1.265, 23.88], [6.512, 7.249, 18.634], [2.989, 4.764, 23.818], [9.608, 1.265, 22.352], [0.045, 1.373, 18.534], [5.797, 8.268, 23.88], [5.47, 3.013, 22.062], [3.613, 10.018, 17.984], [9.123, 0.512, 17.139], [0.242, 4.539, 16.262], [5.23, 1.178, 18.333], [2.947, 6.516, 21.864], [3.709, 0.16, 15.119], [5.473, 6.516, 22.066], [4.356, 1.264, 22.352], [0.547, 4.767, 23.878], [3.823, 7.118, 13.119], [8.196, 10.015, 21.869], [6.944, 10.015, 23.452], [9.606, 4.765, 22.353], [8.239, 8.265, 23.826], [2.907, 6.619, 19.757], [0.548, 8.262, 23.879], [10.381, 4.682, 18.281], [0.162, 7.945, 18.544], [6.178, 2.514, 17.007], [9.152, 6.38, 17.955], [4.083, 1.106, 20.157], [6.556, 1.757, 19.576], [8.195, 6.515, 21.87], [0.223, 6.514, 22.058], [5.796, 4.764, 23.877], [9.402, 1.453, 20.213], [0.887, 9.878, 18.328], [4.359, 4.764, 22.348], [5.794, 1.264, 23.879], [2.942, 3.01, 21.865], [2.987, 1.266, 23.828], [3.756, 4.747, 20.121], [8.192, 3.018, 21.868], [7.899, 8.362, 15.081], [5.475, 10.016, 22.06], [2.846, 6.304, 11.061], [3.36, 2.045, 14.279], [6.354, 5.388, 15.937], [0.597, 5.527, 9.062], [1.288, 1.28, 14.127], [1.942, 10.204, 16.291], [0.421, 8.102, 16.371], [5.356, 2.978, 14.509], [6.925, 4.689, 19.534], [10.096, 8.064, 13.754], [1.044, 1.554, 16.731], [0.905, 2.288, 12.291], [1.163, 3.322, 18.881], [8.438, 5.584, 15.336], [9.985, 1.862, 15.283], [1.097, 6.174, 14.482], [1.226, 6.18, 18.669], [5.315, 4.724, 17.908], [5.0, 5.336, 14.018], [6.673, 0.815, 15.165]]}, "structure_after_r2SCAN": {"cell_angstrom": [10.5, 10.5, 29.0], "elements": "O O O Si O O Si Si O O O O O O Si O O Si Si O O O Si O O Si Si Si Si O O O Si Si O O O O O O O O O Si O Si O O O O O O Si Si Si O Si O Si O Si O O Si O Si Si O O O O O O O Hf O O O Hf O O O Hf O O O O Hf Hf Hf O Hf Hf Hf O Hf Hf O Hf O Hf Hf O O O Hf Hf O O O O O Hf O O O Hf O O O Hf Hf O Hf O Hf Hf O O O O O O O O O Hf O O O O O O O La Lu O O O Lu O O O O O Lu O La Lu O O La La O", "tags": "00101011101100111000011000001111010101111000110011001100011111110000110021212221121112122211212111211121221221111212221222212111111222112222121211111111111111111111", "positions_angstrom": [[1.993, 1.491, 8.714], [4.124, 2.274, 7.317], [2.671, 3.756, 14.696], [9.264, 4.665, 5.793], [10.059, 1.204, 10.948], [5.684, 2.677, 5.286], [6.258, 9.392, 8.557], [4.087, 2.958, 11.04], [7.764, 1.452, 9.681], [8.797, 4.752, 7.348], [6.739, 6.261, 10.816], [7.363, 3.507, 11.31], [2.145, 7.383, 7.777], [10.11, 0.345, 8.47], [6.057, 6.33, 9.334], [7.95, 8.902, 12.231], [3.366, 3.46, 9.654], [0.971, 0.713, 7.707], [4.201, 2.12, 5.711], [4.209, 0.537, 5.349], [8.827, 8.846, 5.802], [8.066, 2.75, 14.941], [9.369, 1.389, 9.563], [0.707, 1.694, 6.424], [6.186, 9.282, 5.782], [2.077, 8.446, 6.545], [9.853, 7.606, 6.112], [4.667, 9.713, 6.17], [6.886, 2.007, 10.953], [5.348, 9.369, 12.626], [9.242, 10.096, 14.298], [4.486, 6.239, 9.424], [0.854, 7.152, 8.742], [6.611, 2.053, 15.163], [7.365, 2.613, 7.416], [3.167, 1.988, 11.969], [4.688, 10.034, 7.759], [5.354, 2.12, 10.491], [0.934, 3.935, 10.992], [1.221, 7.718, 10.169], [0.168, 3.373, 13.683], [10.065, 7.369, 7.739], [2.804, 2.816, 5.138], [7.881, 3.848, 8.334], [7.019, 0.857, 12.067], [0.787, 7.374, 14.527], [1.689, 9.894, 7.149], [1.978, 3.761, 7.415], [7.391, 5.368, 13.116], [6.417, 7.734, 8.494], [3.549, 8.567, 5.869], [7.71, 10.076, 7.806], [1.132, 4.257, 14.657], [7.638, 5.12, 11.556], [2.926, 2.761, 8.284], [8.186, 3.61, 5.12], [1.425, 3.113, 6.03], [6.295, 9.693, 10.154], [8.814, 8.698, 13.599], [9.128, 5.296, 10.893], [6.637, 9.78, 11.775], [9.341, 3.258, 9.237], [4.87, 7.645, 15.527], [10.307, 4.554, 10.073], [9.304, 6.249, 5.376], [7.235, 2.443, 5.794], [7.643, 9.903, 6.195], [7.726, 0.898, 5.504], [6.728, 4.862, 8.782], [4.352, 4.309, 11.849], [0.268, 4.088, 5.459], [0.856, 7.983, 5.561], [8.14, 4.231, 23.507], [9.257, 7.521, 19.736], [1.596, 2.478, 23.131], [3.765, 6.134, 17.648], [8.138, 0.731, 23.503], [0.124, 9.479, 21.746], [9.511, 7.728, 22.032], [3.799, 2.19, 17.768], [6.204, 9.468, 17.354], [0.122, 2.48, 21.744], [4.938, 7.797, 17.589], [9.111, 2.545, 17.788], [9.337, 4.298, 19.871], [2.847, 9.486, 21.548], [1.508, 7.685, 19.716], [1.596, 9.479, 23.133], [1.597, 5.977, 23.127], [6.847, 5.978, 23.135], [1.509, 0.664, 19.675], [4.12, 8.581, 13.984], [4.263, 7.731, 22.029], [2.505, 9.444, 19.481], [2.891, 7.731, 23.499], [7.667, 9.667, 15.97], [7.913, 5.956, 19.404], [4.063, 7.786, 19.736], [6.843, 2.478, 23.132], [2.039, 8.384, 14.334], [2.774, 2.292, 19.474], [7.954, 2.431, 19.486], [0.448, 0.73, 23.559], [6.422, 6.762, 18.384], [2.891, 4.228, 23.498], [9.51, 0.729, 22.032], [-0.031, 0.878, 18.278], [5.699, 7.732, 23.56], [5.372, 2.478, 21.741], [3.547, 9.482, 17.68], [9.068, 0.005, 16.97], [0.224, 4.196, 16.018], [5.155, 0.665, 17.993], [2.849, 5.98, 21.543], [3.7, -0.165, 15.022], [5.375, 5.98, 21.745], [4.258, 0.728, 22.032], [0.45, 4.232, 23.557], [3.837, 6.913, 12.884], [8.098, 9.479, 21.548], [6.846, 9.479, 23.132], [9.508, 4.229, 22.032], [8.141, 7.729, 23.505], [2.827, 6.105, 19.434], [0.45, 7.726, 23.558], [10.319, 4.182, 18.026], [0.083, 7.459, 18.253], [6.154, 2.054, 16.744], [9.071, 5.892, 17.666], [4.016, 0.576, 19.826], [6.455, 1.252, 19.264], [8.097, 5.979, 21.549], [0.125, 5.978, 21.738], [5.698, 4.229, 23.556], [9.297, 0.933, 19.913], [0.835, 9.389, 18.039], [4.262, 4.229, 22.027], [5.697, 0.728, 23.558], [2.844, 2.474, 21.544], [2.889, 0.73, 23.507], [3.684, 4.22, 19.795], [8.094, 2.482, 21.548], [7.916, 7.997, 14.808], [5.377, 9.48, 21.739], [2.844, 6.119, 10.916], [3.38, 1.728, 14.167], [6.352, 5.017, 15.82], [0.592, 5.518, 9.055], [1.327, 0.997, 13.88], [1.878, 9.805, 16.056], [0.348, 7.627, 16.076], [5.37, 2.676, 14.296], [6.856, 4.182, 19.253], [10.094, 7.697, 13.446], [0.974, 1.141, 16.494], [0.998, 2.097, 12.098], [1.09, 2.841, 18.645], [8.424, 5.252, 15.181], [9.994, 1.525, 15.007], [1.156, 5.829, 14.187], [1.144, 5.691, 18.381], [5.231, 4.193, 17.669], [4.939, 5.141, 13.98], [6.723, 0.447, 14.879]]}, "run_times": ["melt and quench of 2 cells with the learned potential PET-MAD, 64 runs (164 atoms): 2,017 to 5,329 s each on 4 vCPUs (AMD EPYC, Intel Xeon).", "r²SCAN relaxation, 128 runs (164 atoms): 129 to 757 s each on 16 vCPUs (AMD EPYC, Intel Xeon).", "HSE06 single point, 4 runs (164 atoms): 446 to 732 s each on 16 vCPUs (AMD EPYC, Intel Xeon)."]}